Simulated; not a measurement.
{"material": "amorphous SiO₂/largely crystalline HfO₂ with an oxide layer of 75% Pm and 25% Eu", "family": "dipole layers between amorphous silica and largely crystalline hafnia", "design": {"dopant": "Eu", "codopant": "Pm", "share": 75}, "added_cations_1e14_per_cm2": {"Eu": 1.81, "Pm": 5.44}, "method": "Learned potentials made this structure. NEP89 quenched the two films, and PET-MAD relaxed them, and then, with every mass set to 25 u, melted the middle of the stack at 5000 K, held it at 3200 K for 4.5 ps, cooled it to 1400 K in 9 ps and then to 100 K, and relaxed it. r²SCAN in VASP at 420 eV (PAW, Γ point, dipole correction) then relaxed it for up to 12 steps, towards 0.12 eV/Å. Atoms tagged 0 stayed where the potentials put them, and those tagged 2 moved as one body. A threshold shift is the vacuum step of a blank, which is the same stack with a layer of HfO₂, less this stack's. The learned potential is poor for open 4f shells, so it melted Y in place of Eu, and only the DFT relaxation tells the two apart. There Eu is trivalent, with its 4f electrons held in the core, so their levels are left out of the gap. The learned potential is poor for open 4f shells, so it melted La in place of Pm, and only the DFT relaxation tells the two apart. There Pm is trivalent, with its 4f electrons held in the core, so their levels are left out of the gap. Our DFT code has no PAW file of Eu, Gd or Yb with 4f in the core, so VASP calculated these cells. The undoped ones are our DFT code's.", "check_against_measurements": "This method missed its check: for six elements, differences between mean shifts were 0.32 V off, where 0.25 was allowed and predicting no change gives 0.44. That supports a large change's direction, and not its size. The other quantities are unchecked. No measured shift was compared for Eu. No measured shift was compared for Pm.", "limits": "There is no silicon channel, gate metal or fixed charge, and the layer was put at the interface by hand. The potentials have no explicit long-range electrostatics. PET-MAD's energies favour large dipoles more than r²SCAN's do, so it probably exaggerates differences between layers. The slab's free faces can set its gap. The melt's height is fixed by an assumed volume for each oxide, which the added thickness mostly repeats.", "note": "This is one small glass. Its step scatters from glass to glass by 0.6 to 1.2 V, depending on the layer, so only the mean of many is a prediction. A state's shares are of its weight inside VASP's PAW spheres, and another division would give other shares.", "caution": "Some of these results are doubtful; see the notes after them.", "zero_of_the_shifts": "The blank only adds HfO₂ to HfO₂, which should shift nothing, yet its vacuum step lies 0.26 ± 0.05 V from that of the stack with no layer, for an unknown cause. So the zero of these shifts is unsure by about that much, and those from the blank were mostly more negative than the measured ones.", "threshold_shift_of_all_cells_V": {"mean": -0.5, "standard_error": 0.063, "cells": 128, "mean_from_the_stack_with_no_layer": -0.236}, "r2SCAN": {"vacuum_step_hafnia_less_silica_eV": -0.859, "slab_gap_eV": 4.477, "highest_filled_state_shares": {"Si": 0.0, "O": 0.93, "Hf": 0.05, "Pm": 0.02, "Eu": 0.01}, "lowest_empty_state_shares": {"Si": 0.0, "O": 0.15, "Hf": 0.83, "Pm": 0.01, "Eu": 0.01}, "threshold_shift_V": -1.224, "largest_force_left_eV_per_angstrom": 0.082, "dopants": {"Eu": {"effective_coordination_number": 5.21, "oxygen_bond_angstrom": 2.312, "share_of_its_oxygens_on_Si": 0.8, "share_of_its_oxygens_on_Hf": 0.2}, "Pm": {"effective_coordination_number": 5.37, "oxygen_bond_angstrom": 2.367, "share_of_its_oxygens_on_Si": 0.48, "share_of_its_oxygens_on_Hf": 0.48}}, "Si_O_Si_bridges": 41, "oxygens_on_one_Si": 14, "O_O_bonds": 0}, "structure_from_the_learned_potentials": {"cell_angstrom": [10.5, 10.5, 29.0], "elements": "Si Si Si O O Si O Si O O O O O Si O Si O Si O O O Si O O Si O O O O O Si Si Si O Si Si O Si O O O O Si O Si O O O O O Si Si O O O Si Si O O O Si O O Si O O O O O O O O Hf O O O Hf O O O O O O O O O O O Hf Hf O O O O Hf O Hf Hf Hf Hf Hf O O O O Hf O Hf O Hf Hf O O O O Hf O O Hf O Hf Hf Hf O O Hf Hf O Hf Hf O O O O Hf O O O O O O O O O O Pm Pm O Eu Pm O O O O O Pm Pm O Eu O O Pm O O", "tags": "10000010011110101010001000001111110011000001101000111111111011110110100012221221221222211111122111212121121212221121112221122111221221211122122111111111111111111111", "positions_angstrom": [[4.205, 7.708, 11.339], [4.351, 6.326, 8.72], [2.448, 8.462, 7.871], [2.838, 4.144, 6.031], [7.627, 9.33, 5.173], [5.653, 1.527, 7.62], [5.08, 0.83, 9.004], [7.677, 0.293, 5.867], [6.146, 0.677, 6.301], [0.521, 4.239, 13.474], [6.622, 10.397, 13.541], [3.847, 6.487, 10.268], [3.123, 7.819, 12.578], [7.079, 5.138, 5.973], [9.519, 8.737, 9.741], [1.261, 4.443, 6.28], [1.422, 4.072, 10.703], [0.442, 7.311, 6.221], [4.252, 9.159, 10.568], [1.574, 8.473, 6.487], [0.241, 3.421, 5.479], [9.214, 2.897, 5.796], [6.766, 4.352, 10.292], [8.537, 1.519, 5.136], [8.112, 7.9, 5.803], [5.745, 7.101, 8.561], [7.882, 7.853, 7.424], [10.353, 6.924, 7.672], [9.446, 4.171, 9.706], [0.485, 0.074, 10.9], [0.056, 7.608, 9.161], [9.493, 10.211, 10.449], [7.06, 5.883, 16.177], [0.404, 6.265, 9.99], [7.291, 6.694, 8.413], [4.309, 4.074, 6.709], [5.64, 7.441, 11.914], [5.148, 0.518, 14.062], [3.362, 9.729, 8.219], [4.557, 2.524, 7.021], [8.149, 4.062, 5.411], [8.451, 0.153, 7.285], [8.473, 1.536, 8.153], [8.119, 6.5, 9.772], [3.889, 10.381, 9.593], [7.405, 5.312, 7.565], [1.436, 8.456, 9.121], [3.285, 7.091, 7.785], [7.002, 2.208, 8.223], [9.685, 7.836, 5.369], [2.852, 9.036, 13.647], [8.22, 4.979, 10.453], [5.689, 4.944, 16.161], [1.404, 2.096, 12.342], [7.254, 2.053, 11.95], [7.803, 0.758, 12.715], [1.762, 0.709, 11.622], [9.015, 0.988, 9.566], [8.587, 5.204, 12.021], [4.376, 4.826, 8.144], [1.611, 3.734, 12.347], [8.092, 5.286, 14.98], [2.934, 0.885, 10.467], [0.483, 4.694, 9.502], [0.984, 4.418, 7.9], [2.162, 10.218, 12.808], [8.491, 10.141, 11.734], [9.368, 2.627, 7.393], [4.584, 1.644, 13.07], [7.318, 6.586, 5.238], [1.026, 5.926, 5.643], [5.529, 4.662, 5.783], [1.678, 9.788, 19.839], [3.991, 6.307, 22.041], [6.478, 1.061, 23.8], [3.991, 9.807, 22.043], [6.721, 2.779, 19.68], [6.52, 6.308, 21.843], [1.273, 6.303, 21.864], [5.389, 4.595, 20.172], [6.477, 4.559, 23.798], [3.678, 1.054, 23.861], [5.448, 1.006, 20.127], [8.918, 8.055, 23.864], [1.232, 4.554, 23.82], [6.478, 8.064, 23.793], [9.247, 2.8, 22.049], [10.082, 8.268, 16.532], [6.706, 9.821, 19.672], [4.136, 7.988, 18.605], [5.382, 8.091, 20.237], [0.201, 4.48, 20.147], [3.212, 3.675, 16.49], [6.52, 9.814, 21.839], [2.53, 6.305, 23.444], [8.219, 9.825, 18.019], [1.579, 6.197, 19.677], [9.462, 4.438, 18.311], [10.365, 1.052, 22.344], [9.4, 1.053, 18.493], [7.771, 9.806, 23.428], [2.709, 8.013, 20.073], [1.274, 9.806, 21.863], [0.356, 2.672, 18.17], [2.703, 4.318, 19.422], [2.529, 2.803, 23.444], [6.12, 4.167, 13.294], [10.362, 4.552, 22.346], [7.882, 7.916, 19.706], [7.77, 6.305, 23.431], [2.529, 9.805, 23.444], [9.247, 9.803, 22.047], [0.185, 8.107, 20.228], [5.43, 9.554, 18.097], [6.522, 2.804, 21.841], [1.516, 2.739, 19.82], [2.631, 1.081, 19.519], [7.918, 1.011, 19.897], [7.77, 2.802, 23.43], [3.678, 8.055, 23.86], [5.109, 4.557, 22.324], [4.235, 4.677, 17.969], [6.756, 6.168, 19.732], [1.275, 2.799, 21.862], [3.993, 2.806, 22.045], [9.518, 8.122, 18.558], [1.206, 9.766, 16.481], [6.86, 7.426, 15.669], [5.108, 8.058, 22.322], [5.11, 1.057, 22.324], [2.292, 0.87, 16.086], [1.234, 8.056, 23.821], [8.916, 4.552, 23.862], [7.922, 5.859, 17.616], [10.363, 8.055, 22.346], [7.959, 4.551, 19.841], [0.117, 1.067, 20.235], [0.279, 9.829, 18.413], [1.234, 1.056, 23.821], [8.92, 1.051, 23.862], [8.264, 2.73, 18.093], [9.248, 6.304, 22.052], [3.677, 4.556, 23.859], [2.881, 6.406, 18.059], [3.132, 4.029, 12.854], [10.475, 6.467, 15.025], [0.911, 2.701, 15.721], [1.861, 8.574, 14.858], [8.22, 3.58, 13.452], [8.249, 9.573, 15.547], [5.356, 2.962, 18.198], [9.122, 8.005, 14.042], [5.398, 6.413, 18.248], [4.245, 9.661, 14.239], [10.27, 4.554, 16.41], [7.289, 6.923, 13.212], [4.191, 1.001, 17.599], [10.096, 0.625, 16.355], [4.598, 3.506, 14.689], [8.744, 1.346, 13.904], [0.008, 6.325, 18.421], [5.193, 3.192, 11.345], [5.356, 1.342, 15.454], [2.705, 9.368, 17.872]]}, "structure_after_r2SCAN": {"cell_angstrom": [10.5, 10.5, 29.0], "elements": "Si Si Si O O Si O Si O O O O O Si O Si O Si O O O Si O O Si O O O O O Si Si Si O Si Si O Si O O O O Si O Si O O O O O Si Si O O O Si Si O O O Si O O Si O O O O O O O O Hf O O O Hf O O O O O O O O O O O Hf Hf O O O O Hf O Hf Hf Hf Hf Hf O O O O Hf O Hf O Hf Hf O O O O Hf O O Hf O Hf Hf Hf O O Hf Hf O Hf Hf O O O O Hf O O O O O O O O O O Pm Pm O Eu Pm O O O O O Pm Pm O Eu O O Pm O O", "tags": "10000010011110101010001000001111110011000001101000111111111011110110100012221221221222211111122111212121121212221121112221122111221221211122122111111111111111111111", "positions_angstrom": [[4.362, 7.638, 11.269], [4.351, 6.326, 8.72], [2.448, 8.462, 7.871], [2.838, 4.144, 6.031], [7.627, 9.33, 5.173], [5.653, 1.527, 7.62], [5.102, 0.831, 9.01], [7.677, 0.293, 5.867], [6.146, 0.677, 6.301], [0.898, 4.267, 13.384], [6.73, 10.104, 13.413], [3.889, 6.432, 10.256], [3.214, 7.677, 12.424], [7.079, 5.138, 5.973], [9.566, 8.708, 9.635], [1.261, 4.443, 6.28], [1.499, 3.961, 10.61], [0.442, 7.311, 6.221], [4.384, 9.104, 10.513], [1.574, 8.473, 6.487], [0.241, 3.421, 5.479], [9.214, 2.897, 5.796], [6.818, 4.27, 10.218], [8.537, 1.519, 5.136], [8.112, 7.9, 5.803], [5.745, 7.101, 8.561], [7.882, 7.853, 7.424], [10.353, 6.924, 7.672], [9.489, 4.103, 9.651], [0.523, 0.055, 10.855], [0.1, 7.549, 9.164], [9.553, 10.161, 10.362], [7.231, 5.737, 15.958], [0.431, 6.203, 9.995], [7.291, 6.694, 8.413], [4.309, 4.074, 6.709], [5.798, 7.38, 11.826], [5.273, 0.245, 13.907], [3.362, 9.729, 8.219], [4.557, 2.524, 7.021], [8.149, 4.062, 5.411], [8.451, 0.153, 7.285], [8.473, 1.536, 8.153], [8.146, 6.45, 9.756], [3.942, 10.334, 9.591], [7.405, 5.312, 7.565], [1.483, 8.393, 9.15], [3.285, 7.091, 7.785], [7.002, 2.208, 8.223], [9.685, 7.836, 5.369], [2.934, 8.85, 13.497], [8.261, 4.904, 10.386], [5.946, 4.685, 15.939], [1.495, 2.015, 12.362], [7.352, 1.844, 11.862], [7.866, 0.526, 12.611], [1.81, 0.617, 11.614], [9.06, 0.974, 9.54], [8.689, 5.068, 11.949], [4.376, 4.826, 8.144], [1.848, 3.639, 12.208], [8.273, 5.186, 14.756], [2.983, 0.808, 10.476], [0.519, 4.641, 9.485], [0.984, 4.418, 7.9], [2.179, 10.073, 12.766], [8.542, 9.96, 11.603], [9.368, 2.627, 7.393], [4.731, 1.368, 12.895], [7.318, 6.586, 5.238], [1.026, 5.926, 5.643], [5.529, 4.662, 5.783], [1.977, 9.502, 19.44], [4.346, 6.01, 21.623], [6.833, 0.763, 23.382], [4.346, 9.509, 21.625], [7.011, 2.486, 19.262], [6.876, 6.01, 21.426], [1.629, 6.006, 21.447], [5.693, 4.319, 19.745], [6.832, 4.261, 23.38], [4.034, 0.756, 23.443], [5.748, 0.713, 19.727], [9.273, 7.757, 23.446], [1.588, 4.256, 23.403], [6.833, 7.766, 23.376], [9.603, 2.503, 21.631], [10.282, 8.028, 16.19], [7.006, 9.541, 19.266], [4.419, 7.725, 18.241], [5.704, 7.806, 19.837], [0.491, 4.202, 19.754], [3.342, 3.461, 16.285], [6.875, 9.516, 21.422], [2.885, 6.007, 23.026], [8.482, 9.55, 17.643], [1.857, 5.942, 19.293], [9.729, 4.167, 17.952], [10.72, 0.754, 21.926], [9.676, 0.786, 18.107], [8.126, 9.508, 23.01], [3.025, 7.748, 19.711], [1.63, 9.508, 21.445], [0.618, 2.435, 17.787], [2.99, 4.067, 19.14], [2.885, 2.505, 23.026], [6.306, 3.986, 13.135], [10.718, 4.254, 21.928], [8.19, 7.66, 19.362], [8.126, 6.007, 23.013], [2.885, 9.507, 23.027], [9.602, 9.505, 21.629], [0.519, 7.783, 19.814], [5.676, 9.301, 17.74], [6.878, 2.506, 21.423], [1.804, 2.471, 19.423], [2.901, 0.816, 19.121], [8.206, 0.732, 19.497], [8.126, 2.504, 23.012], [4.033, 7.757, 23.442], [5.464, 4.259, 21.907], [4.52, 4.407, 17.741], [7.072, 5.921, 19.34], [1.63, 2.501, 21.444], [4.348, 2.508, 21.627], [9.788, 7.826, 18.179], [1.443, 9.568, 16.189], [6.973, 7.252, 15.403], [5.463, 7.761, 21.904], [5.466, 0.759, 21.906], [2.553, 0.652, 15.846], [1.589, 7.758, 23.403], [9.272, 4.254, 23.444], [8.187, 5.719, 17.335], [10.719, 7.757, 21.928], [8.237, 4.272, 19.443], [0.418, 0.812, 19.829], [0.522, 9.548, 18.072], [1.59, 0.758, 23.403], [9.276, 0.753, 23.445], [8.525, 2.458, 17.715], [9.603, 6.006, 21.634], [4.032, 4.258, 23.441], [3.177, 6.131, 17.733], [3.429, 3.8, 12.539], [10.562, 6.233, 14.74], [1.242, 2.526, 15.503], [1.974, 8.285, 14.67], [8.407, 3.374, 13.393], [8.565, 9.356, 15.23], [5.58, 2.637, 17.838], [9.244, 7.791, 13.742], [5.679, 6.154, 17.902], [4.332, 9.431, 14.098], [10.364, 4.238, 16.02], [7.411, 6.71, 13.079], [4.442, 0.683, 17.342], [10.355, 0.398, 16.032], [4.776, 3.23, 14.529], [8.824, 1.036, 13.816], [0.295, 6.034, 18.006], [5.406, 2.972, 11.285], [5.524, 1.079, 15.281], [2.966, 9.097, 17.531]]}, "notes_on_the_results": {"known_limit": "Where our DFT code holds a lanthanide's 4f shell in the core, it uses pslibrary's PAW files with an added f projector. That projector was set by agreement with VASP, so a repeat in VASP isn't wholly independent. "}, "run_times": ["melt and quench of 2 cells with the learned potential PET-MAD, 64 runs (164 atoms): 1,916 to 7,999 s each on 4 vCPUs (AMD EPYC, Intel Xeon).", "r²SCAN relaxation in VASP, 128 runs (164 atoms): 861 to 7,116 s each on 16 vCPUs (AMD EPYC, Intel Xeon).", "HSE06 single point in VASP, 4 runs (164 atoms): 1,146 to 2,007 s each on 16 vCPUs (AMD EPYC)."]}